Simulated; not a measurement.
{"formula": "Al2Si4O11", "space_group": "P-1", "property": "vacancy", "of": {"defect": "O vacancy", "site": ["O", "1a", 0, 0, 0], "charge": 0}, "method": {"name": "r²SCAN+rVV10 supercell, relaxed in a fixed cell", "program": "dft", "known_error": "In 25 pure metals the vacancy's energy was 0.3 eV from the measured one on average and up to 1.1 eV off, and O's in twelve oxides 0.8 eV and up to 1.9; no alloy or metallic compound was checked, and of magnetic compounds only two oxides, whose O vacancies were 0.3 and 0.9 eV too high."}, "notes": ["It is in a supercell of 68 atoms that repeats every 10.4 Å.", "In the compound the chemical potential of O is at most its element's, and wherever it is lower, the vacancy costs less by as much.", "Only the neutral defect was calculated, though in a crystal with a gap a charged one may cost less.", "An element's sites are numbered in the order in which the structure lists them.", "The remaining notes are on the crystal's structure and ground state.", "The gap in r²SCAN+rVV10 is typically 20 to 30% too narrow, by our tests."], "values": {"formation_energy_with_its_atom_put_in_its_element_eV": 5.92, "the_same_with_no_atom_moved_eV": 6.69, "element_as": "O₂ molecules", "change_of_net_moment_muB": 0.0}, "structure": {"cell": {"a": 5.182, "b": 5.189, "c": 9.364, "alpha": 85.86, "beta": 79.27, "gamma": 61.36}, "sites": [["Al", "2i", 0.1879, 0.1873, -0.0002], ["Si", "2i", 0.2324, 0.5103, 0.7021], ["Si", "2i", 0.4129, 0.137, 0.2993], ["O", "1a", 0, 0, 0], ["O", "2i", 0.0613, 0.2812, 0.3687], ["O", "2i", 0.1163, 0.4895, 0.8749], ["O", "2i", 0.3998, 0.1813, 0.6319], ["O", "2i", 0.461, 0.6432, 0.6755], ["O", "2i", 0.449, 0.0757, 0.1259]], "relaxed_in": "r²SCAN+rVV10", "starting_structure": "a measured one from the Crystallography Open Database"}, "ground_state": {"method": "r²SCAN+rVV10", "program": "dft", "energy_above_hull_meV_per_atom": 56, "magnetic_order": "none"}, "notes_on_the_results": {"notes": ["Of the sites that DFT relaxed, the cheapest is O1.", "Relaxing moves the nearest atoms: 2 Al by 0.30 Å inwards on average. The only distance that shortens by 0.4 Å or more, to under 3.6 Å, is Al–Al, from 3.35 to 2.75 Å.", "The crystal's gap in r²SCAN+rVV10 is 4.84 eV, and the vacancy leaves 2.0 electrons in it, about 1.0 eV above the valence band.", "A learned potential (PET-OMat) gave DFT its first guesses, and found no other low minimum by pushing the atoms around this vacancy. Also relaxed: O2, 0.15 eV higher (its largest move is O's 0.35 Å and its shortest new contact is Si–Si at 2.54 Å); O5, 0.17 eV higher (its largest move is O's 0.34 Å and its shortest new contact is Si–Si at 2.59 Å); O4, 0.19 eV higher (its largest move is O's 0.28 Å and its shortest new contact is Si–Si at 2.55 Å); O3, 0.58 eV higher; O6, 0.62 eV higher."]}, "run_times": {"this_property": ["The learned potential PET-OMat, relaxations of a supercell with a vacancy (67 atoms, 6 defect positions): 3.5 min on 16 vCPUs (AMD EPYC).", "r²SCAN+rVV10 relaxation in a fixed cell, 5 runs (67 atoms, 8 k-points): from 4 s (5 steps) to 5 s (10 steps) on one H100 GPU, summing to 21 s.", "r²SCAN+rVV10 relaxation in a fixed cell, 6 runs (8 k-points): from 14 s (67 atoms, 6 steps) to 30 s (67 atoms, 7 steps) on 16 vCPUs, summing to 2.2 min.", "r²SCAN+rVV10 single point, 20 runs: from 6 s (17 atoms, 32 k-points) to 3.5 min (67 atoms, 8 k-points, spin-polarised) on 4 vCPUs, summing to 19 min.", "r²SCAN+rVV10 single point, 6 runs (67 atoms): from 3 s to 4 s (both of those: 3×3×3 k-mesh) on one H100 GPU, summing to 21 s.", "r²SCAN+rVV10 single point, 4 runs (67 atoms, 8 k-points): from 10 s to 28 s on 16 vCPUs, summing to 64 s.", "Together these used 3.1 vCPU-hours and 42 s of an H100.", "Its runs, timed or not, include those on the perfect crystal, but not any shared ones behind its element's energy."]}}